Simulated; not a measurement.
{"material": "amorphous Ta₅₉La₄₁ oxide", "nominal_atomic_percent": {"La": 13.27, "O": 67.64, "Ta": 19.09}, "how_its_cells_were_made": "The learned potential PET-MAD-S 1.6 cooled 6 melts of about 99 atoms (starting temperature 4400 to 4500 K) at 97 to 99 K/ps, with its pressure corrected to DFT's, to 45% of their starting temperature, and then to 300 K in a few ps. VASP, in r²SCAN+rVV10 without spin, then relaxed each glass's atoms and volume at 0 K. Springs kept the hot anions from pairing. So fast a quench leaves more disorder than a real glass has, and the composition may really crystallise or unmix.", "cell": "Number 5 of 6. One cell's values scatter about the glass's.", "atoms_in_the_cell": {"La": 13, "O": 67, "Ta": 19}, "structure": {"method": "A learned potential's quench, last relaxed in r²SCAN+rVV10 by our DFT code.", "cubic_cell_side_angstrom": 11.146, "positions_angstrom": {"La": [[8.68, 0.67, 4.02], [4.34, 0.9, 8.23], [8.53, 2.15, 8.47], [5.1, 8.38, 0.28], [0.37, 10.04, 5.87], [10.87, 2.32, 0.26], [6.8, 6.18, 8.12], [9.34, 6.93, 5.36], [2.5, 2.07, 4.39], [2.52, 8.07, 3.51], [9.19, 8.81, 9.63], [2.64, 5.22, 9.55], [3.51, 8.38, 8.04]], "O": [[3.22, 6.98, 5.69], [6.82, 2.3, 3.81], [10.75, 1.15, 4.9], [5.83, 3.05, 1.17], [2.14, 1.34, 8.57], [11.0, 4.61, 0.97], [7.91, 10.81, 8.18], [10.44, 0.64, 2.0], [2.2, 0.68, 2.15], [3.72, 10.49, 10.03], [1.52, 4.51, 7.63], [8.0, 7.78, 3.5], [4.27, 3.27, 8.93], [10.97, 9.27, 0.6], [8.4, 4.84, 0.84], [7.93, 8.12, 7.25], [5.3, 9.95, 7.11], [3.13, 9.74, 5.09], [4.27, 2.93, 3.05], [4.64, 5.76, 3.31], [4.07, 1.03, 5.98], [4.65, 4.93, 0.05], [8.5, 2.39, 5.97], [8.86, 6.5, 9.33], [6.19, 1.46, 9.92], [10.03, 6.01, 3.1], [1.38, 9.09, 9.68], [7.4, 0.69, 1.93], [0.61, 9.67, 3.46], [6.9, 4.02, 9.36], [2.51, 4.59, 1.84], [5.52, 7.73, 9.31], [10.3, 3.17, 7.38], [1.27, 0.32, 10.98], [10.86, 1.35, 9.07], [9.69, 3.81, 9.88], [0.66, 3.48, 3.64], [4.72, 8.37, 2.74], [0.35, 7.65, 5.84], [4.46, 5.63, 7.63], [5.92, 6.65, 5.44], [2.08, 10.3, 7.51], [8.75, 1.03, 10.72], [9.23, 7.25, 0.65], [9.26, 3.39, 3.97], [1.27, 3.43, 9.95], [0.3, 6.55, 10.34], [7.39, 5.25, 3.6], [6.52, 6.9, 1.66], [9.05, 9.89, 5.55], [6.13, 9.09, 4.77], [5.71, 3.91, 5.64], [10.94, 5.01, 5.71], [6.78, 0.21, 5.53], [2.4, 9.39, 1.22], [1.84, 6.88, 7.87], [1.21, 6.91, 1.74], [1.49, 6.08, 4.1], [4.7, 0.36, 3.53], [7.28, 9.66, 10.89], [8.15, 5.08, 6.29], [10.64, 10.09, 8.19], [3.68, 2.06, 0.0], [3.04, 7.33, 10.67], [1.22, 2.36, 6.26], [5.17, 0.14, 1.01], [2.85, 4.43, 5.46]], "Ta": [[7.53, 3.89, 4.95], [1.32, 7.94, 0.13], [5.69, 1.61, 2.54], [1.46, 5.96, 6.2], [1.03, 10.84, 9.02], [0.89, 2.78, 8.18], [7.13, 0.32, 0.07], [10.5, 3.02, 5.42], [0.59, 5.17, 2.7], [4.31, 4.51, 1.96], [3.24, 0.36, 0.45], [5.47, 3.34, 10.31], [4.8, 10.55, 5.23], [9.77, 5.48, 10.68], [7.44, 9.91, 6.64], [6.1, 7.44, 3.68], [8.35, 6.32, 2.02], [4.44, 5.38, 5.8], [0.65, 10.53, 1.81]]}}, "density": {"method": "The volume that VASP's r²SCAN+rVV10 gave after the learned potential's quench.", "known_error": "It was 4% from the measured density (root mean square) in 45 oxide glasses and dense films.", "g_per_cm3": 7.57}, "thermal_conductivity": {"method": "Calculated by the harmonic theory of Allen and Feldman, in r²SCAN+rVV10 without spin, by our plane-wave PAW DFT code. That relaxed the cell's atoms again at its volume, to 0.003 eV/Å, and found its force constants by perturbation theory, at 500 eV and Γ. They were interpolated to 4×4×4 wavevectors, with the long-ranged forces of the Born charges. A mode's diffusivity sums its couplings to the others by the heat flux, and we gave that sum's delta function a Gaussian's standard deviation of 1 meV, which is four spacings of the lower half of the modes. The modes have Bose–Einstein statistics, and the structure is frozen at every temperature. Anharmonicity, the long free paths of sound waves, any electrons' heat and a film's interfaces are left out.", "known_error": "It usually reads low, and it failed its check on films. For about 55 bulk oxide glasses at room temperature, it gave a median 0.8 of the measured value, and 0.65 to 1.1 for eight in ten. About a quarter of those were measured as diffusivities, which we multiplied by our own heat capacities. For 19 oxide and nitride films the median was 0.8 too, but that range was 0.5 to 1.6, and it predicted the changes between one laboratory's films no better than assuming none. In–Zn and In–Ga–Zn oxides read 0.45 to 0.75, and no oxide of Hf or Zr could be checked. Other temperatures are nearly unchecked, and the cold values can be much lower still, as Si₃N₄'s was at 100 K.", "at_300_k_w_per_m_k": 0.721, "along_x_y_and_z_at_300_k_w_per_m_k": [0.724, 0.729, 0.711], "by_temperature_w_per_m_k": {"100 K": 0.38, "150 K": 0.509, "200 K": 0.604, "250 K": 0.672, "300 K": 0.721, "400 K": 0.782, "500 K": 0.817, "600 K": 0.837}}, "dielectric_response": {"method": "Perturbation theory in r²SCAN+rVV10 by our DFT code, on a shifted 2×2×2 mesh, with the ions' part from the harmonic modes at Γ. One soft mode can dominate that part in a cell.", "known_error": "These weren't themselves checked against measurements. In 356 oxide cells both constants were a median 2% above those of a method in VASP, whose static constant erred by about 25% against measured oxides. That one was 1.6 to 1.8 times too high for five of nine films with much La or Zr, and only 0.4 to 0.6 of the four highest measured constants, those of Nb₂O₅, SrTa₂O₆, LaLuO₃ and a bismuth borate.", "electronic_dielectric_constant": 4.38, "static_dielectric_constant": 26.7, "mean_born_charges_e": {"La": 4.39, "O": -2.5, "Ta": 5.82}}, "run_times": ["r²SCAN+rVV10 relaxation, perturbation theory with a field and Allen–Feldman sums in our DFT code (99 atoms): 642 s on 16 vCPUs (AMD EPYC)."]}